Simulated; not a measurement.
{"formula": "C10H10Br8N2Sn", "space_group": "P-1", "property": "Bader charges", "method": {"name": "r²SCAN+rVV10, with Bader's analysis of the density", "program": "our DFT code", "known_error": "In our tests on over 100 crystals, our DFT code's and VASP's mean charges of an element differed by 0.01 e in the median, and by about 0.3 e at most, in perchlorates, where our DFT code's match a calculation with all the electrons."}, "notes": ["Sites are numbered by element in the order of the structure's list, and are given only where an element's atoms differ by 0.05 e or more.", "A Bader charge is not an oxidation state: in a salt it's usually smaller, and in an alloy it also counts how the atoms share the space.", "Our own script averages the atoms' charges, and gives any maximum of the density on a bond between two like atoms of a non-metal or metalloid to those atoms.", "The values leave out spin–orbit coupling.", "The remaining notes are on the crystal's structure and ground state.", "In a crystal of molecules, the gap in r²SCAN+rVV10 was typically 35 to 45% narrower than by G₀W₀ in our tests."], "structure": {"cell": {"a": 7.287, "b": 8.195, "c": 9.372, "alpha": 72.3, "beta": 67.65, "gamma": 82.19}, "sites": [["N", "2i", 0.4519, 0.6533, 0.2762], ["H", "2i", 0.126, 0.3813, 0.5791], ["H", "2i", 0.2743, 0.2004, 0.3894], ["H", "2i", 0.3438, 0.3817, 0.9363], ["H", "2i", 0.4559, 0.682, 0.8729], ["H", "2i", 0.5044, 0.7741, 0.2479], ["Sn", "1a", 0, 0, 0], ["C", "2i", 0.2388, 0.4299, 0.4623], ["C", "2i", 0.3058, 0.5942, 0.418], ["C", "2i", 0.3235, 0.3302, 0.3561], ["C", "2i", 0.463, 0.4418, 0.8277], ["C", "2i", 0.4727, 0.3951, 0.2095], ["Br", "2i", 0.0598, 0.669, 0.0976], ["Br", "2i", 0.2051, 0.7396, 0.551], ["Br", "2i", 0.2228, 0.0559, 0.142], ["Br", "2i", 0.3121, 0.021, 0.7322]], "relaxed_in": "r²SCAN+rVV10", "starting_structure": "a measured one from the Crystallography Open Database"}, "values": {"mean_charges_e": {"N": -1.34, "H": 0.21, "Sn": 1.81, "C": 0.2, "Br": -0.41}, "charges_of_unlike_sites_e": {"H1": 0.14, "H2": 0.12, "H3": 0.16, "H4": 0.13, "H5": 0.51, "C1": 0.05, "C2": 0.44, "C3": 0.0, "C4": 0.46, "C5": 0.05, "Br1": -0.56, "Br2": 0.06, "Br3": -0.56, "Br4": -0.57}, "mean_basin_volumes_Å3": {"N": 13.3, "H": 5.1, "Sn": 14.6, "C": 10.3, "Br": 37.1}}, "ground_state": {"method": "r²SCAN+rVV10", "program": "our DFT code", "energy_above_hull_meV_per_atom": 182, "magnetic_order": "none"}, "run_times": {"this_property": ["Our DFT code, r²SCAN+rVV10 single point with Bader charges (31 atoms, 80 k-points): 24 s on 16 vCPUs (AMD EPYC)."]}}